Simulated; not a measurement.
{"formula": "Na2Ti3O7", "space_group": "P2_1/m", "property": "the electronic and static permittivities, Born charges and optical vibrations at Γ", "method": {"name": "the dielectric response, starting from the crystal as relaxed in revPBE+D3", "program": "our DFT code", "run_in": "revPBE+D3", "as_run": ["Our DFT code calculated the response to a field and the vibrations at Γ by perturbation theory in revPBE+D3, for the relaxed crystal."], "by_quantity": ["birefringence: revPBE+D3, of the electrons alone, at long wavelengths; in size", "refractive index: revPBE+D3, of the electrons alone, at long wavelengths"], "in_general": "Perturbation theory gives the electronic permittivity and, except in most magnets, the Born charges. Where it can't take the ground state's functional, another stands in. Harmonic vibrations give the ions' part. Against measurements, r²SCAN's electronic permittivity was typically 5% off (HSE06's 2%), at worst 31% high or 66% low, and the top frequency 3%. Across 120 crystals, r²SCAN's static permittivity was typically 4% off below 20, and 21% above. Our DFT code gives the electrons' response and force constants. A repeat uses VASP. Our own scripts take slopes where runs give only forces or Berry phases, impose symmetry and sum rules, find the modes, and apply Gonze and Lee's formulas."}, "notes": ["Our DFT code calculated the response to a field and the vibrations at Γ by perturbation theory in revPBE+D3, for the relaxed crystal."], "values": {"electronic_permittivity": 4.49, "static_permittivity": 25.2, "refractive_index": 2.118, "birefringence": 0.3, "lowest_optical_vibration_at_Γ_in_cm⁻¹": 82, "highest_vibration_at_Γ_without_the_longitudinal_shift_in_cm⁻¹": 896, "highest_vibration_at_Γ_with_the_longitudinal_shift_in_cm⁻¹": 941}, "structure": {"cell": {"a": 8.529, "b": 3.798, "c": 9.118, "beta": 101.8}, "sites": [["Na", "2e", -0.0017, 0.25, 0.1579], ["Na", "2e", 0.1854, 0.25, 0.5878], ["Ti", "2e", 0.5292, 0.25, 0.2803], ["Ti", "2e", 0.6486, 0.25, 0.9867], ["Ti", "2e", 0.7515, 0.25, 0.6774], ["O", "2e", 0.3002, 0.25, 0.3157], ["O", "2e", 0.4126, 0.25, 0.0418], ["O", "2e", 0.5143, 0.25, 0.7536], ["O", "2e", 0.646, 0.25, 0.4644], ["O", "2e", 0.7211, 0.25, 0.1904], ["O", "2e", 0.8289, 0.25, 0.911], ["O", "2e", 0.9466, 0.25, 0.6513]], "relaxed_in": "revPBE+D3", "starting_structure": "a measured one from the Crystallography Open Database"}, "notes_on_the_results": {"notes": ["Electronic permittivity ε∞, with the ions held: 4.81 along b, and from 3.70 to 4.94 in the plane of a and c, with a mean of 4.49. Well below the gap and above the vibrations, the mean gives a refractive index of 2.118, and the birefringence is 0.300.", "Born charges in e, as means over directions, with their range over an element's sites: Na +1.20 to +1.22, Ti +4.55 to +5.01, O −2.72 to −1.94.", "Static permittivity, with the ions free and the cell held: 24.8 along b, and from 8.84 to 41.8 in the plane of a and c, with a mean of 25.2. Of the 20.7 that the ions add to the mean, 3.98 comes from the vibration at 85 cm⁻¹ (kinetic energy 87% Na), 3.32 from that at 208 cm⁻¹ (36% Na, 36% Ti and 28% O) and 2.31 from that at 426 cm⁻¹ (89% O and 11% Ti). The polar vibrations' mean frequency, weighted by what each adds and taken over inverse squares, is 154 cm⁻¹.", "Optical vibrations at Γ, without the longitudinal shift, run from 82 to 896 cm⁻¹, and number 69. The lowest one's kinetic energy is 87% Na and 11% Ti, and the highest one's 83% O and 17% Ti. With the field that a long polar wave brings, the highest frequency in any direction is 941 cm⁻¹."]}, "run_times": {"this_calculation": ["Our DFT code, revPBE+D3 DFPT Γ-point phonons, permittivity and Born charges with their ground state (24 atoms, 36 k-points, 128-point k-mesh for the field's response in a reduced basis): 6.1 min on 16 vCPUs (Intel Xeon)."]}}